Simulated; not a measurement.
{"formula": "K2(AsF6)F2", "space_group": "C2/m", "property": "effective masses", "method": {"name": "r²SCAN without spin–orbit coupling or phonons, as the bare bands' conductivity masses, averaged over each edge's carriers at 300 K", "program": "The DFT code and BoltzTraP2 26.3.1"}, "notes": ["A carrier's mass is the harmonic mean over directions.", "The distance to the next band is the least at one k-point, among the states within 0.1 eV of the edge.", "A density-of-states mass is that of one band with both spins which would hold as many carriers.", "The moments are held in their order, which a real crystal may have lost at 300 K. Another order, even of nearly the same energy, can halve or double a heavy mass.", "Values are capped at 50 mₑ. A heavier mass is only rough, and the interpolation's noise can make it far too light.", "Coordinates of k are in the reciprocal axes of the conventional cell.", "The remaining notes are on the crystal's structure and ground state.", "Where the moments lie on non-metals, the gap in r²SCAN can be far narrower than a hybrid functional's.", "r²SCAN can choose the wrong magnetic order, or give one to a crystal that really has none."], "caution": "Some of these results are doubtful; see the notes after them.", "structure": {"cell": {"a": 10.718, "b": 7.785, "c": 4.886, "beta": 113.66}, "sites": [["K", "4i", 0.3275, 0, 0.6989], ["As", "2a", 0, 0, 0], ["F", "4i", 0.1014, 0, 0.8006], ["F", "4i", 0.4277, 0, 0.2954], ["F", "8j", 0.1041, 0.1579, 0.2355]], "relaxed_in": "r²SCAN", "starting_structure": "a calculated one from the Alexandria database"}, "values": {"electron_mass_mₑ": "over 50", "electron_masses_by_direction_mₑ": {"at 4° from c": "over 50", "at 4° from the normal to the bc plane": "over 50", "along b": "over 50"}, "electron_density_of_states_mass_mₑ": 22, "effective_density_of_conduction_states_at_300_K_per_cm3": 2.6e+21, "conduction_bottom_at": "zone-boundary point k = (0, 0, 0.5)", "distance_to_the_next_conduction_band_of_its_spin_eV": 2.95, "distance_to_the_conduction_bottom_of_the_other_spin_eV": 2.98, "hole_mass_mₑ": "over 50", "hole_masses_by_direction_mₑ": {"along c": "over 50", "along b": "over 50", "normal to the bc plane": "over 50"}, "hole_density_of_states_mass_mₑ": 25, "effective_density_of_valence_states_at_300_K_per_cm3": 3.2e+21, "valence_top_at": "zone-boundary point k = (1, 0, 0)", "distance_to_the_next_valence_band_of_its_spin_eV": 0.26, "distance_to_the_valence_top_of_the_other_spin_eV": 0.48}, "ground_state": {"method": "r²SCAN", "program": "dft", "energy_above_hull_meV_per_atom": 36, "magnetic_order": "ferromagnetic", "kind_of_order_is_decided_in_this_method": false}, "notes_on_the_results": {"notes": ["Electrons, whose edge lies at the zone-boundary point k = (0, 0, 0.5): 93 mₑ at 4° from c, 510 at 4° from the normal to the bc plane and 980 along b, with a harmonic mean of 220. Their density-of-states mass, that of one band with both spins which would hold as many carriers as all their valleys do, is 22.3 mₑ. At the edge's own wavevector, the next band of its spin lies 3.68 eV higher. Among the states within 0.1 eV of the edge, that vertical distance falls to about 2.95 eV. The other spin's edge lies about 2.98 eV higher.", "Holes, whose edge lies at the zone-boundary point k = (1, 0, 0): 89 mₑ along c, 1000 along b and 2700 normal to the bc plane, with a harmonic mean of 240. Their density-of-states mass, that of one band with both spins which would hold as many carriers as all their valleys do, is 25.4 mₑ. At the edge's own wavevector, the next band of its spin lies 0.31 eV lower. Among the states within 0.1 eV of the edge, that vertical distance falls to about 0.26 eV. The other spin's edge lies about 0.48 eV lower.", "HSE06 puts the valence top at Γ, so the holes' masses may differ from these.", "The gap of these bands, 2.37 eV, is well under HSE06's, 4.35, so their edges may be other states than the real ones, or have other shapes.", "The remaining notes are on the crystal's structure and ground state.", "The magnetic order is undecided, since the lowest states are too close to rank with confidence."], "on_the_method": {"known_error": "We have no test on magnets or on bands as narrow as its electrons' and holes', whose masses depend strongly on the functional, and whose real carriers often hop as small polarons."}}, "run_times": {"this_property": ["r²SCAN single point with band energies, 5 runs (11 atoms, 256 k-points, spin-polarised): from 10 s (bands at 1 k-point) to 18 s (bands at 320 k-points) on 16 vCPUs (AMD EPYC), summing to 68 s.", "BoltzTraP2, band interpolation and Boltzmann transport (11 atoms, 4 bands, 84 irreducible k-points): 4 s on 4 vCPUs (AMD EPYC).", "Together these used 18 vCPU-minutes."]}}